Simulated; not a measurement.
{"formula": "Zr3Rh5", "space_group": "Cmmm", "property": "optical response and colour of a metal", "method": {"name": "r²SCAN", "program": "dft", "known_error": "In our tests on 21 metals, its reflectance near 633 nm missed the measured one by 4 percentage points in the median, but by 19 to 28 in copper, TiN and AuAl₂, and in an earlier test by 38 in VN."}, "notes": ["The spectrum is that of independent particles, without local fields or spin–orbit coupling. The free electrons' damping isn't calculated, but taken as 0.1 eV. The transitions between bands are smeared by 0.1 eV, and their lifetimes, which would smooth peaks and dips, are left out.", "A reflectance is a flat surface's at normal incidence, and the colour is that of its mirror reflection in daylight. They and ε are means over polarisations. The film is free-standing and has that mean ε, and the sunlight is AM1.5G. The sphere is far smaller than the wavelength, and a value for a range is a mean over photon energy. The dip is the lowest clear local minimum from 390 to 750 nm, and its place is only rough.", "The lowest plasmon is taken as the first energy at which ε₁ rises through zero with an ε₂ under 2, or under 5 if that zero is sharp. The strongest peak of energy loss can lie far higher. Over 8 eV ε₁ often grazes zero, so the plasmon can be many eV wide, and another zero could have counted. Its energy hasn't been tested against measurement."], "structure": {"cell": {"a": 7.203, "b": 8.531, "c": 4.278}, "sites": [["Zr", "2a", 0, 0, 0], ["Zr", "4j", 0, 0.2948, 0.5], ["Rh", "2b", 0.5, 0, 0], ["Rh", "4e", 0.25, 0.25, 0], ["Rh", "4h", 0.2144, 0, 0.5]], "relaxed_in": "r²SCAN", "starting_structure": "a calculated one from the Alexandria database"}, "values": {"unscreened_plasma_energy_of_free_electrons_eV": 3.41, "least_unscreened_plasma_energy_over_polarisations_eV": 3.21, "polarisation_of_plasmon_and_onset": "along b", "lowest_plasmon_eV": 10.21, "interband_onset_eV": null, "reflectance_percent": {"450 nm": 51, "550 nm": 51, "633 nm": 54, "650 nm": 54}, "permittivity_at_633_nm": {"ε1": 4.2, "ε2": 23}, "dip_in_reflectance": {"wavelength_nm": 490, "reflectance_percent": 49}, "interband_ε2": {"0.5 eV": 65, "0.75 eV": 44, "1 eV": 40, "1.25 eV": 33, "1.5 eV": 29, "2 eV": 23, "3 eV": 22, "5 eV": 15}, "colour_CIELAB": {"L*": 77, "a*": 2, "b*": 0, "C*": 2}, "sunlight_absorbed_by_an_opaque_piece_percent": 43, "daylight_through_a_10_nm_film_percent": 21, "width_of_hyperbolic_range_eV": 0.0, "absorption_of_a_small_sphere_in_water_um2_per_um3": {"400 to 700 nm": 10, "700 to 1350 nm": 4.3}, "mean_interband_ε2_from_800_to_2500_nm": 41}, "ground_state": {"method": "r²SCAN", "program": "dft", "energy_above_hull_meV_per_atom": 6, "magnetic_order": "none"}, "notes_on_the_results": {"notes": ["The free electrons' plasma energy is 3.41 eV (3.4 along a, 3.6 along b and 3.2 along c). The plasmon is given for light polarised along b, where the crystal conducts best. That polarisation's ε₁ first rises through zero at 0.57 eV, but with an ε₂ of 58 that is too damped to count as a plasmon. The lowest zero that is sharp, or has little loss, is the plasmon at 10.21 eV.", "For light polarised along b, the ε₂ of the transitions between bands is already over 1 at 0.3 eV, the lowest energy that is looked at, so no onset is given. A clear window, in which it stays under 1 just above the plasmon, is looked for only where the plasmon lies under 5 eV.", "At 633 nm, depending on the polarisation, it reflects 58% along a, 50% along b and 53% along c, a contrast of 8 points.", "The absorption of a small sphere of it in water has no strong, clear peak between 0.5 and 5 eV, but rises to 34 μm² per μm³ by 5 eV. The sphere's plasmon needs ε₁ near −3.5 and a small ε₂.", "From 3.25 eV to 3.86 eV, ε₁ is negative for one polarisation and positive for another, and that is the widest of several such stretches. But to count as hyperbolic it has to be larger in size than ε₂ in both, and no such range is 0.05 eV wide. Within that stretch it comes nearest at 3.60 eV, where ε is 1.8 + 17i along a, 2.0 + 17i along b and −1.8 + 19i along c.", "The remaining notes are on the crystal's structure and ground state.", "The crystal lies 6 meV per atom above another structure of this formula, one from the Materials Project in space group Cmcm."]}, "run_times": {"this_property": ["r²SCAN single point with independent-particle optics (8 atoms, 432 k-points, 142 bands, k·p interpolation between the k-points): 3.6 min on 4 vCPUs (Intel Xeon)."]}}